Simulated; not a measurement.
{"guest": "B", "face": "tetragonal WSi₂(112)", "about": "B on the face and between the atoms under it. That bears on whether it gathers at the face of a growing film of WSi2, or is buried in it. The face was cut from the crystal with a = 3.23, c = 7.86 Å, with Si outermost. Its outer atoms shift off their symmetric places, in patterns that lie within 0.02 eV a cell of one another.", "coverage": "1 B atom in the cell, or 1.2 on each nm²", "method": "Plane-wave PAW DFT in VASP 6.6.1, with its usual datasets at 450 eV. rev-vdW-DF2 made the structures, from the proposals of the learned potential PET-MAD. RPBE, BEEF-vdW and r²SCAN+rVV10 are single points on those, with all lengths scaled to each one's own lattice. The face is an ideal one, in a small cell with no other defect, and energies are electronic unless they say otherwise. The slab is W20Si48, 10.4 Å thick with its lowest 20 atoms held, in a cell of 0.83 nm² by 24 Å. Its k-mesh is 3×2 shifted for structures and 4×4 shifted for energies, which are extrapolated from a Gaussian smearing of 0.2 eV, and have a dipole correction. The slab's runs have no spin, and each state was tested for a magnet from one start in rev-vdW-DF2. Against rev-vdW-DF2's, lengths are +0.5% in RPBE, +0.0% in BEEF-vdW, -0.6% in r²SCAN+rVV10. A depth is measured from the surface that a ball of radius 4 Å traces as it rolls over the film's nuclei. An atom is on the face where that is negative, shallow down to 2.15 Å, and deep from there to 4.3 Å.", "search": "PET-MAD relaxed 217 starts of the atom, on the face and under it, and found 8 minima that leave the other atoms on their sites. DFT relaxed the lowest few of each zone. A zone's state is the lowest that ended there. Any structure in which whole planes of the film had slid was set aside, even if lower, since these values are for the unfaulted film. PET-MAD then tried 96 bands between near minima, and 48 pushes of the atom. A top is the highest saddle that DFT converged on the lowest route that was found between two states, and was followed down on both sides. A route may begin at any site on the face whose depth is less than −0.8 Å, since moves along the face are taken to be easier. A lower state or route may exist, and a hop this near the face needn't have the bulk's barrier. Last, as a test, each buried state with a film atom over 0.6 Å off its clean site was shaken at random, by about 0.08 Å an atom, and relaxed again. One such shake can miss an unstable state.", "known_errors": ["Our check against measurements, mostly quoted ones, had only lone atoms in pure metals, with no halogen and only two on a lattice site. It added the interstitials' zero-point energies. For the deepest H's energy against the enthalpy of solution in the bulk, in 14 cases (H), rev-vdW-DF2 was off by a mean 0.11 eV (24% of their mean size), and by 21% in the changes between them, which met our mark. The first figure is 42% in RPBE, 52% in BEEF-vdW and 23% in r²SCAN+rVV10. For the face's state against the deepest, beside the enthalpy of segregation, in 15 cases (C, S, Si and H), rev-vdW-DF2 was off by a mean 0.29 eV (23% of their mean size), and by 56% in the changes between them, which missed our mark. The first figure is 25% in RPBE, 25% in BEEF-vdW and 30% in r²SCAN+rVV10. Those on a lattice site were off by 0.70 eV (50%) and 0.75 eV (79%), against measurements that we had marked beforehand as weak.", "For the barriers against measured ones, most of which are of diffusion in the bulk and were set beside the inner hop's, in 15 cases (C, H, N and O), rev-vdW-DF2 was off by a mean 0.24 eV (18% of their mean size), and by 34% in the changes between them, which missed our mark. The first figure is 17% in RPBE, 19% in BEEF-vdW and 19% in r²SCAN+rVV10.", "In random samples, the differences between a case's states and tops moved by a mean 0.01 eV (1% of their mean size) and at most 0.10 eV, in 174 cases, with two more k-points each way in rev-vdW-DF2. Lone atoms' formation energies then moved by a mean 0.01 eV (1% of their mean size) and at most 0.14 eV, in 171 cases. The Bader charges' grid wasn't tested.", "Our DFT code, a second code with its own datasets, differed on the energies between states and tops by a mean 0.02 eV (1% of their mean size) and at most 0.14 eV, in 122 cases, and in r²SCAN+rVV10 by a mean 0.02 eV (1% of their mean size) and at most 0.15 eV, in 122 cases. It didn't repeat the formation energies.", "On lattice sites, a larger slab moved those differences in rev-vdW-DF2 by a mean 0.11 eV (13% of their mean size) and at most 0.53 eV, in 18 cases, and the formation energies by a mean 0.09 eV (5% of their mean size) and at most 0.59 eV, in 20 cases.", "Between the atoms, a larger slab moved those differences in rev-vdW-DF2 by a mean 0.08 eV (4% of their mean size) and at most 0.37 eV, in 9 cases, and the formation energies by a mean 0.05 eV (4% of their mean size) and at most 0.20 eV, in 9 cases.", "With three times the starts, on the same potential, 1 of 119 states and 1 of 15 tops were new or over 0.05 eV lower."], "states": {"on the face": {"formation_energy_eV": {"from": "BH3 less 3/2 H2, in the gas", "rev-vdW-DF2": 0.14, "RPBE": 0.37, "BEEF-vdW": 0.31, "r²SCAN+rVV10": 0.25, "range": "0.23 eV, 86% of their mean size", "signs": "agree"}, "in_rev-vdW-DF2": {"depth_Å": -1.23, "height_over_the_clean_face's_outermost_atoms_Å": 0.58, "nearest_neighbours_Å": {"Si": [1.91, 1.91], "W": [2.19]}, "bader_charge_e": -1.22, "largest_move_of_a_film_atom_Å": 0.46, "strain_energy_of_the_film_without_its_guests_on_the_structures_mesh_eV": 0.47, "wavenumbers_cm-1": "403 510 721", "it_and_its_neighbours_Å": "B 0.00 0.00 0.58; Si 1.20 -1.45 0.23; Si -1.63 -0.04 -0.42; W 0.83 1.05 -1.17"}}, "shallow": {"formation_energy_eV": {"from": "BH3 less 3/2 H2, in the gas", "rev-vdW-DF2": -0.46, "RPBE": -0.16, "BEEF-vdW": -0.32, "r²SCAN+rVV10": -0.37, "range": "0.30 eV, 92% of their mean size", "signs": "agree"}, "energy_over_that_on_the_face_eV": {"rev-vdW-DF2": -0.6, "RPBE": -0.53, "BEEF-vdW": -0.63, "r²SCAN+rVV10": -0.63, "range": "0.10 eV, 17% of their mean size", "signs": "agree"}, "in_rev-vdW-DF2": {"depth_Å": 0.46, "height_over_the_clean_face's_outermost_atoms_Å": -1.01, "nearest_neighbours_Å": {"Si": [2.01, 2.01, 2.02, 2.25], "W": [2.44]}, "bader_charge_e": -1.57, "largest_move_of_a_film_atom_Å": 0.84, "strain_energy_of_the_film_without_its_guests_on_the_structures_mesh_eV": 1.4, "wavenumbers_cm-1": "381 579 620", "it_and_its_neighbours_Å": "B 0.00 0.00 -1.01; Si 1.18 -0.07 -2.64; Si -1.40 -1.25 -1.74; Si -1.30 1.37 -0.29; Si 1.65 -0.38 0.46; W 1.00 2.22 -1.21"}}, "deep": {"formation_energy_eV": {"from": "BH3 less 3/2 H2, in the gas", "rev-vdW-DF2": -0.17, "RPBE": 0.1, "BEEF-vdW": -0.03, "r²SCAN+rVV10": -0.11, "range": "0.27 eV, 263% of their mean size", "signs": "differ"}, "energy_over_that_on_the_face_eV": {"rev-vdW-DF2": -0.31, "RPBE": -0.27, "BEEF-vdW": -0.34, "r²SCAN+rVV10": -0.36, "range": "0.09 eV, 28% of their mean size", "signs": "agree"}, "in_rev-vdW-DF2": {"depth_Å": 2.19, "height_over_the_clean_face's_outermost_atoms_Å": -2.99, "nearest_neighbours_Å": {"Si": [2.0, 2.01, 2.06, 2.12], "W": [2.4, 2.43]}, "bader_charge_e": -1.68, "largest_move_of_a_film_atom_Å": 0.44, "strain_energy_of_the_film_without_its_guests_on_the_structures_mesh_eV": 1.46, "wavenumbers_cm-1": "449 540 691", "it_and_its_neighbours_Å": "B 0.00 0.00 -2.99; Si -1.21 -0.05 -4.57; Si 1.43 1.24 -2.31; Si 1.39 -1.24 -3.87; Si -1.10 0.09 -1.18; W 1.20 -1.13 -1.25; W -1.01 2.21 -3.11"}}}, "barriers": {"rates": "By transition-state theory for one atom, at kT/h over the highest in free energy of the top and the two states, with no tunnelling or count of equivalent paths. Only that atom vibrates, harmonically and as in rev-vdW-DF2, with modes under 50 cm⁻¹ raised to that. At a top it has the two modes across its own motion.", "°C": [200, 300, 400], "from the face to the shallow state": {"route": "PET-MAD's route has 4 saddles. In DFT the first 2 out of the shallow state lead only to a copy of it, so the route is counted from that copy. DFT tried the highest 2 of the rest. DFT tried the tops of 3 routes.", "inward": {"barrier_eV": {"rev-vdW-DF2": 0.13, "RPBE": 0.16, "BEEF-vdW": 0.12, "r²SCAN+rVV10": 0.18, "range": "0.06 eV, 41% of their mean size"}, "rev-vdW-DF2_zero_point_change_to_the_top_eV": -0.03, "rev-vdW-DF2_prefactor_at_300_°C_per_s": "8.4e+12", "log10_rate_constant_per_s": {"rev-vdW-DF2": [11.9, 12.1, 12.3], "RPBE": [11.5, 11.8, 12.0], "BEEF-vdW": [11.9, 12.2, 12.3], "r²SCAN+rVV10": [11.4, 11.7, 11.9], "range": [0.5, 0.5, 0.4]}}, "outward": {"barrier_eV": {"rev-vdW-DF2": 0.73, "RPBE": 0.69, "BEEF-vdW": 0.75, "r²SCAN+rVV10": 0.8, "range": "0.11 eV, 15% of their mean size"}, "rev-vdW-DF2_zero_point_change_to_the_top_eV": -0.03, "rev-vdW-DF2_prefactor_at_300_°C_per_s": "8.1e+12", "log10_rate_constant_per_s": {"rev-vdW-DF2": [5.4, 6.8, 7.7], "RPBE": [5.8, 7.1, 8.0], "BEEF-vdW": [5.2, 6.6, 7.5], "r²SCAN+rVV10": [4.6, 6.1, 7.2], "range": [1.2, 1.0, 0.8]}}, "top_in_rev-vdW-DF2": {"depth_Å": -0.51, "height_over_the_clean_face's_outermost_atoms_Å": -0.17, "nearest_neighbours_Å": {"Si": [2.01, 2.05, 2.12], "W": [2.21]}, "bader_charge_e": -1.34, "largest_move_of_a_film_atom_Å": 0.78, "strain_energy_of_the_film_without_its_guests_on_the_structures_mesh_eV": 1.09, "wavenumbers_cm-1": "500 574", "it_and_its_neighbours_Å": "B 0.00 0.00 -0.17; Si 1.02 -0.29 -1.89; Si -1.78 0.61 0.64; Si 0.79 1.94 -0.49; W -1.35 -1.43 -1.18"}, "minima_on_its_two_sides_in_rev-vdW-DF2": {"outer": {"is": "on the face", "depth_Å": -0.65, "eV_against_the_top_on_the_structures_mesh": -0.1}, "inner": {"is": "shallow", "depth_Å": 0.47, "eV_against_the_top_on_the_structures_mesh": -0.68}}}, "from the shallow state to the deep state": {"route": "PET-MAD's route has 5 saddles, of which DFT tried the highest 4. DFT tried the tops of 3 routes.", "inward": {"barrier_eV": {"rev-vdW-DF2": 1.24, "RPBE": 1.14, "BEEF-vdW": 1.24, "r²SCAN+rVV10": 1.24, "range": "0.10 eV, 8% of their mean size"}, "rev-vdW-DF2_zero_point_change_to_the_top_eV": -0.02, "rev-vdW-DF2_prefactor_at_300_°C_per_s": "7.3e+12", "log10_rate_constant_per_s": {"rev-vdW-DF2": [-0.2, 2.1, 3.7], "RPBE": [0.9, 3.0, 4.5], "BEEF-vdW": [-0.2, 2.1, 3.7], "r²SCAN+rVV10": [-0.2, 2.1, 3.8], "range": [1.1, 0.9, 0.8]}}, "outward": {"barrier_eV": {"rev-vdW-DF2": 0.95, "RPBE": 0.88, "BEEF-vdW": 0.95, "r²SCAN+rVV10": 0.97, "range": "0.09 eV, 10% of their mean size"}, "rev-vdW-DF2_zero_point_change_to_the_top_eV": -0.03, "rev-vdW-DF2_prefactor_at_300_°C_per_s": "8.1e+12", "log10_rate_constant_per_s": {"rev-vdW-DF2": [3.0, 4.8, 6.0], "RPBE": [3.8, 5.4, 6.5], "BEEF-vdW": [3.0, 4.7, 6.0], "r²SCAN+rVV10": [2.8, 4.6, 5.9], "range": [1.0, 0.8, 0.6]}}, "top_in_rev-vdW-DF2": {"depth_Å": 0.46, "height_over_the_clean_face's_outermost_atoms_Å": -1.3, "nearest_neighbours_Å": {"Si": [1.92, 1.99, 2.02], "W": [2.39]}, "bader_charge_e": -1.62, "largest_move_of_a_film_atom_Å": 2.6, "strain_energy_of_the_film_without_its_guests_on_the_structures_mesh_eV": 2.63, "wavenumbers_cm-1": "494 775", "it_and_its_neighbours_Å": "B 0.00 0.00 -1.30; Si 1.39 -0.05 -2.62; Si -1.14 -1.19 -0.17; Si -1.03 1.44 -0.32; W -1.01 1.17 -3.12"}, "minima_on_its_two_sides_in_rev-vdW-DF2": {"outer": {"is": "with one of the film's atoms moved by over 1.5 Å", "depth_Å": -0.1, "eV_against_the_top_on_the_structures_mesh": -1.15}, "inner": {"is": "with one of the film's atoms moved by over 1.5 Å", "depth_Å": 0.67, "eV_against_the_top_on_the_structures_mesh": -0.04}}}}, "doubts": ["Some of these results are doubtful; see the notes after them."], "notes_on_the_results": {"doubts": ["The state on the face isn't the lowest that was found. A structure with one of the film's atoms moved by over 1.5 Å lies 0.55 eV lower, in rev-vdW-DF2 on the structures' mesh, and such structures weren't sought for themselves.", "The top before the deep state may be too high, as another route couldn't be settled in DFT. Its proposed saddle didn't converge."]}, "run_times": ["rev-vdW-DF2 single points on a crystal at several volumes in VASP (3 atoms): 327 s on 16 vCPUs (Intel Xeon).", "RPBE single points on a crystal at several volumes in VASP (3 atoms): 76 s on 16 vCPUs (Intel Xeon).", "BEEF-vdW single points on a crystal at several volumes in VASP (3 atoms): 552 s on 16 vCPUs (AMD EPYC).", "r²SCAN+rVV10 single points on a crystal at several volumes in VASP (3 atoms): 250 s on 16 vCPUs (AMD EPYC).", "a search with the learned potential PET-MAD, 7 runs (68 to 69 atoms): 3 to 4,502 s each on 16 vCPUs (AMD EPYC, Intel Xeon).", "rev-vdW-DF2 relaxation of a slab in VASP, with the learned potential PET-MAD choosing the steps, 13 runs (68 to 69 atoms): 289 to 2,041 s each on 16 vCPUs (AMD EPYC, Intel Xeon).", "rev-vdW-DF2 single point on a slab in VASP, with Bader's charges by critic2, 8 runs (68 to 69 atoms): 467 to 639 s each on 16 vCPUs (AMD EPYC, Intel Xeon).", "RPBE, BEEF-vdW and r²SCAN+rVV10 single points on a slab in VASP, 7 runs (68 to 69 atoms): 2,042 to 4,327 s each on 16 vCPUs (AMD EPYC, Intel Xeon).", "rev-vdW-DF2 test for spin in VASP (68 atoms): 1,015 s on 16 vCPUs (AMD EPYC).", "rev-vdW-DF2 test for spin, force constants of a guest, and single point without it in VASP, 6 runs (69 atoms): 1,341 to 6,048 s each on 16 vCPUs (AMD EPYC, Intel Xeon).", "rev-vdW-DF2 search for a saddle in VASP, with the learned potential PET-MAD choosing the steps, 16 runs (69 atoms): 593 to 2,447 s each on 16 vCPUs (AMD EPYC, Intel Xeon).", "rev-vdW-DF2 band between two minima in VASP, with the learned potential PET-MAD choosing the steps (69 atoms): 1,175 s on 32 vCPUs (Intel Xeon).", "rev-vdW-DF2 relaxations from a saddle's two sides in VASP, with the learned potential PET-MAD choosing the steps, 4 runs (69 atoms): 1,103 to 2,367 s each on 16 vCPUs (AMD EPYC, Intel Xeon).", "rev-vdW-DF2 relaxation of a molecule, and its single points in four functionals, in VASP, 2 runs (2 to 4 atoms): 132 to 462 s each on 16 vCPUs (AMD EPYC)."]}